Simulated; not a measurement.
{"formula": "Ba3P4O13", "space_group": "P-1", "property": "surface energy and band edges", "of": {"face": "(0 1 0)", "terminations": ["half a plane of Ba, with O at 0.81 Å beneath it as cut", "half a plane of Ba, with O at 0.81 Å beneath it as cut"]}, "method": {"name": "r²SCAN on a slab, with HSE06 for the band edges that are marked so", "program": "dft", "known_error": "In our tests on ten faces, ionisation energies were on average 0.4 eV off in HSE06 and 0.8 in r²SCAN, and up to 1.1 and 1.7 too low (MgO), and seven faces' affinities 0.3 and 0.4 eV off on average, and up to 0.9 and 1.2; the surface energy is untested."}, "notes": ["The band edges are the crystal's own, and leave out the face's states in the gap, which either side may hold.", "The cut leaves half of one plane on each side, and a face that ends in a whole plane can have very different values.", "The cut breaks 20.5 Ba–O (2.67 to 3.29 Å) bonds per nm², for the two new faces together.", "The slab's two sides end in the same planes, but their atoms may lie differently, so its energy and stress are their means, and any pair of numbers has one for each.", "The slab is bare and stoichiometric. A learned potential (PET-OMat) chose its cut and starting positions, from which r²SCAN relaxed it, with its middle held. A reconstruction may have been missed.", "The remaining notes are on the crystal's structure and ground state.", "The gap in r²SCAN is typically 20 to 30% too narrow, by our tests."], "caution": "Some of these results are doubtful; see the notes after them.", "values": {"mean_surface_energy_J_per_m2": 0.57, "ionisation_energy_eV": [5.84, 5.85], "electron_affinity_eV": [-0.17, -0.16], "ionisation_energy_hse06_eV": [6.66, 6.66], "electron_affinity_hse06_eV": [-0.46, -0.46], "filled_surface_states_above_valence_top_eV": 0.37, "mean_tensile_surface_stress_averaged_over_directions_N_per_m": 0.3, "outer_atoms_move_out_from_slab_middle_A": [{"Ba": -0.46}, {"Ba": -0.41}]}, "structure": {"cell": {"a": 7.592, "b": 8.655, "c": 10.611, "alpha": 108.08, "beta": 104.58, "gamma": 102.47}, "sites": [["Ba", "1a", 0, 0, 0], ["Ba", "1f", 0.5, 0, 0.5], ["Ba", "2i", 0.1327, 0.221, 0.7287], ["Ba", "2i", 0.3492, 0.7695, 0.7707], ["P", "2i", 0.1626, 0.5413, 0.366], ["P", "2i", 0.1741, 0.2047, 0.3641], ["P", "2i", 0.3418, 0.8191, 0.1453], ["P", "2i", 0.3481, 0.4802, 0.1355], ["O", "2i", 0.0314, 0.8847, 0.7408], ["O", "2i", 0.0383, 0.5155, 0.7338], ["O", "2i", 0.1925, 0.4091, 0.439], ["O", "2i", 0.2021, 0.8363, 0.224], ["O", "2i", 0.2051, 0.1439, 0.4851], ["O", "2i", 0.2153, 0.3074, 0.0318], ["O", "2i", 0.2303, 0.715, 0.483], ["O", "2i", 0.3011, 0.6136, 0.0688], ["O", "2i", 0.3112, 0.5418, 0.283], ["O", "2i", 0.3114, 0.8841, 0.0267], ["O", "2i", 0.3245, 0.2027, 0.2947], ["O", "2i", 0.4421, 0.4983, 0.8221], ["O", "2i", 0.4489, 0.1035, 0.7558]], "relaxed_in": "r²SCAN", "starting_structure": "a measured one from the Crystallography Open Database", "slab": {"atoms": 120, "thickness_A": 23.4, "surface_cell": {"a": 7.59, "b": 10.61, "gamma": 75.4}}}, "ground_state": {"method": "r²SCAN", "program": "dft", "energy_above_hull_meV_per_atom": 1, "magnetic_order": "none"}, "notes_on_the_results": {"notes": ["The slab's lowest empty level lies 0.8 eV below the crystal's conduction band. It isn't counted as a state of the face, since it is bound by under 0.7 eV, if at all, and so probably spreads into the vacuum.", "The gap is wider than any in our tests, so the band edges may be off by more than in those."]}, "run_times": {"this_property": ["The learned potential PET-OMat, first guess at the structure, which DFT may not use (40 atoms): 19 s on 4 vCPUs (Intel Xeon).", "The learned potential PET-OMat, screening and relaxations of candidate slabs, 5 runs: from 3.2 min (at most 128 atoms, 1 face) to 15 min (at most 128 atoms, 14 faces) on 16 vCPUs, summing to 44 min.", "r²SCAN relaxation in a fixed cell, 6 runs (cell with vacuum): from 43 s (80 atoms, 6 k-points, 6 steps) to 2.8 min (200 atoms, 2 k-points, 7 steps) on 16 vCPUs, summing to 9.0 min.", "r²SCAN single point, 19 runs: from 7 s (40 atoms, 24 k-points) to 15 min (120 atoms, 56 k-points, cell with vacuum) on 16 vCPUs, summing to 46 min.", "r²SCAN single point with band energies, 5 runs: from 5 s (40 atoms, 12 k-points, bands at 1 k-point) to 5.3 min (120 atoms, 6 k-points, bands at 17 k-points, cell with vacuum) on 16 vCPUs, summing to 13 min.", "HSE06 single point with band energies (40 atoms, 12 k-points, bands at 1 k-point): 27 s on 32 vCPUs (AMD EPYC).", "HSE06 single point, 3 runs (cell with vacuum): from 61 s (80 atoms, 4 k-points) to 5.3 min (120 atoms, 2 k-points) on 16 vCPUs, summing to 7.7 min.", "Together these used 32 vCPU-hours.", "These runs were for 5 cuts of its faces together."]}}